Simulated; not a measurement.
{"formula": "Cs3NpBr6", "space_group": "P2_1/c", "property": "magnetic ordering temperature, exchange couplings and magnons", "method": {"name": "r²SCAN+U (U = 1 eV on Np) fit to collinear orders' energies, with a classical Monte Carlo", "program": "The DFT code and UppASD 6.0.2", "known_error": "Our tests had too few crystals with such spins to give its error."}, "notes": ["These values belong to the calculated collinear order, which may well not be the real one, and another order would have others.", "The couplings are from the energies of collinear orders, with the relaxed crystal held. 13 runs were made, in cells of up to 40 atoms. The k-meshes have 8 to 12 points.", "The remaining notes are on the crystal's structure and ground state.", "The ground state's moments on neptunium are the spins alone, without the orbital moments that spin–orbit coupling brings. The real moments on neptunium, and their order, may be quite different, or they may vanish.", "With spin–orbit coupling a gap in r²SCAN+U is usually too narrow, so it needn't be nearer the real one than the gap without.", "r²SCAN+U can choose the wrong magnetic order, or give one to a crystal that really has none."], "caution": "Some of these results are doubtful; see the notes after them.", "values": {"curie_temperature_K": null}, "structure": {"cell": {"a": 8.369, "b": 9.11, "c": 14.85, "beta": 125.93}, "sites": [["Cs", "2a", 0, 0, 0], ["Cs", "4e", 0.2778, 0.0765, 0.7469], ["Np", "2d", 0.5, 0, 0.5], ["Br", "4e", 0.1527, 0.0546, 0.2756], ["Br", "4e", 0.271, 0.6724, 0.052], ["Br", "4e", 0.4093, 0.2306, 0.0691]], "relaxed_in": "r²SCAN+U (U = 1 eV on Np)", "starting_structure": "a calculated one from the Alexandria database"}, "ground_state": {"method": "r²SCAN+U", "program": "dft", "energy_above_hull_meV_per_atom": 20, "magnetic_order": "ferromagnetic", "kind_of_order_is_decided_in_this_method": false}, "notes_on_the_results": {"notes": ["The fit is too poor for any of the figures below to be given as a value. Such a misfit comes from couplings of more than two spins, from orbitals that are filled differently in different orders, or from longer couplings than could be fitted.", "They are fitted to E = −Σ J e·e over pairs of unit vectors, so a positive J favours parallel spins. There are 4 couplings, out to 9.1 Å, which take in those of longer bonds. Of the couplings, 2 are too small to tell from none, and taken as none. The fit misses the energies by 0.00 meV per spin, where those energies span 0.02 meV per spin. The spins are Np 4.0 μB, by the orders' net moments. Spin–orbit coupling is left out, and the functional describes the f moments of Np badly, so what follows may be far from the truth.", "No coupling reaches 0.01 meV, so its spins are as good as free, and there are no values.", "The remaining notes are on the crystal's structure and ground state.", "The crystal lies 20 meV per atom above another structure of this formula, one built by analogy with a form of Cs₃LaBr₆, in space group P2_1/c too but with its atoms arranged differently.", "The magnetic order is undecided, since the lowest states are too close to rank with confidence. The spins lie 8.4 Å or more apart and hardly couple, so they would be paramagnetic at all but the lowest temperatures."]}, "run_times": {"this_property": ["r²SCAN+U single point, 12 runs (spin-polarised): from 19 s (20 atoms, 12 k-points) to 2.5 min (40 atoms, 8 k-points) on 16 vCPUs, summing to 12 min.", "r²SCAN+U single point (20 atoms, 12 k-points, spin-polarised): 40 s on 4 vCPUs (AMD EPYC).", "Together these used 3.3 vCPU-hours."]}}